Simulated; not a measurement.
{"formula": "CuGa2AsSe2", "space_group": "I-4m2", "property": "point defect", "of": {"defect": "Se on As's site"}, "method": {"name": "r²SCAN supercell at one k-point, searched from several starting structures in PBEsol, corrected for its size, and set against HSE06's band edges", "program": "VASP 6.6.1, with our DFT code for the band edges and the permittivity, and pydefect 0.10.1 for the correction", "known_error": "This sort of defect wasn't checked systematically, but donors' levels deeper than 0.1 eV were 0.4 eV from measured ones on average, and anion vacancies' 0.6 eV; formation energies were 0.5 eV off for Schottky and Frenkel pairs, nearly all in halides, and a like calculation of neutral oxygen vacancies was 0.8 eV off."}, "notes": ["Charges from +1 to −1 were calculated, in a supercell of 54 atoms whose images lie 11.9 Å apart. There, at one mean-value k-point, away from Γ, VASP relaxed nine defect structures with PBEsol, and then, with r²SCAN, the best at each charge that the defect held. A relaxation stops, often at its first step in the second functional, once it is predicted to gain under 4 meV more in the first or 8 meV in the second, and that gain is counted. One that runs out of steps may have up to 50 meV left. The size correction (after Kumagai and Oba) uses a static permittivity of 11.2 to 12.2 by axis, from our DFT code's perturbation theory with r²SCAN. That functional gives this crystal a direct gap of only 0.19 eV, so the permittivity is a rough one, from a coarse k-mesh that avoids the points of high symmetry.", "The remaining notes are on the crystal's structure and ground state.", "r²SCAN puts Cu's and Ag's filled d levels too high, so such a compound's gap is typically 0.6 to 1.1 eV too narrow, and can close."], "caution": "Some of these results are doubtful; see the notes after them.", "values": {"host_band_gap_eV": 0.89, "stable_charges": [1, 0], "transition_levels": [{"charges": "+1/0", "above_valence_band_eV": 0.88, "below_conduction_band_eV": 0.01, "kind": "shallow donor"}], "formation_energy_with_fermi_level_at_valence_band_top_eV": {"+1": -0.08, "0": 0.8}, "formation_energy_with_fermi_level_in_mid_gap_eV": 0.37, "growth_for_these_energies": {"favours_the_defect": "most", "chemical_potentials_from_elements_at_0_K_eV": {"Se": -0.75, "As": -0.27}, "in_equilibrium_with": ["the phases into which the crystal would decompose, in its place", "solid CuGaSe₂ from the Materials Project", "solid GaSe from the Materials Project"]}, "opposite_growth": {"chemical_potentials_from_elements_at_0_K_eV": {"Se": -0.7, "As": 0.0}, "in_equilibrium_with": ["the phases into which the crystal would decompose, in its place", "elemental As", "elemental Cu", "solid GaAs from the Materials Project"], "adds_to_formation_energy_eV": 0.22}}, "structure": {"cell": {"a": 3.963, "c": 16.921}, "sites": [["Cu", "2a", 0, 0, 0], ["Ga", "4e", 0, 0, 0.3337], ["As", "2c", 0, 0.5, 0.25], ["Se", "4f", 0, 0.5, 0.5803]], "relaxed_in": "r²SCAN", "starting_structure": "a calculated one, made by putting other elements into a structure from the Materials Project or the Crystallography Open Database and relaxing it with the learned potential PET-OMat"}, "ground_state": {"method": "r²SCAN", "program": "our DFT code", "energy_above_hull_meV_per_atom": 12, "magnetic_order": "none"}, "notes_on_the_results": {"notes": ["Aligned by the mean electrostatic potential, HSE06's valence-band top lies 0.51 eV below r²SCAN's, and its conduction-band bottom 0.19 eV above r²SCAN's, whose gap is 0.19 eV with the supercell's settings. Unless it is said below, a deep level stays put while those edges move, so its depth changes by that edge's shift.", "The level (+1/0) is shallow: no deeper state of its electron was found by a search that began in PBEsol, and a hydrogen-like model with a calculated band mass of 0.086 free-electron masses binds it by under 0.01 eV.", "At a charge of +1, it has 4 Ga at 2.54 Å, where As had 4 Ga at 2.44 Å.", "These energies put the crystal 12 meV per atom above its competing phases of other formulas, which is within the functional's error, so it is taken as level with them, which narrows the chemical potentials' range or fixes them.", "With the Fermi level at the valence-band top, the formation energy is 3.04 eV at a charge of −1. By these runs that charge is never stable, and in a larger cell the defect may not keep it.", "With the Fermi level less than 0.08 eV above the valence-band top its energy is below zero, so it would form until it had pushed the Fermi level back.", "With so narrow a gap in r²SCAN the bands are far from parabolic, so the band mass is rough, and so is a shallow level's depth. Only the nearest neighbours are listed, so longer bonds may be left out."]}, "run_times": {"this_property": ["Our DFT code, r²SCAN single point (6 atoms, 64 k-points): 6 s on 4 vCPUs (AMD EPYC).", "Our DFT code, HSE06 single point with band energies, 2 runs (6 atoms, 147 k-points): 45 s (bands at 1 k-point) and 72 s (bands at 3 k-points) on 16 vCPUs (AMD EPYC).", "Our DFT code, HSE06 single point (6 atoms, 147 k-points): 40 s on 16 vCPUs (AMD EPYC).", "Our DFT code, r²SCAN single point with band energies (6 atoms, 144 k-points, bands at 4 k-points): 8 s on 4 vCPUs (AMD EPYC).", "Our DFT code, r²SCAN DFPT permittivity and Born charges with their ground state (6 atoms, 64 k-points): 4.4 min on 4 vCPUs (AMD EPYC).", "Our DFT code, r²SCAN DFPT Γ-point phonons with their ground state (6 atoms, 64 k-points): 14 min on 4 vCPUs (AMD EPYC).", "pydefect, finite-size charge corrections, 9 runs: 2 to 3 s each on 4 vCPUs, summing to 21 s.", "Its runs, timed or not, include those on the perfect crystal, and any on an element, but not those behind its hull of competing phases."]}}